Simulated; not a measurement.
{"formula": "ZrGe2O6", "space_group": "C2/c", "property": "band gap", "method": {"name": "HSE06, without phonons or spin–orbit coupling, but for the values that name the coupling", "program": "dft"}, "notes": ["Coordinates of k are in the reciprocal axes of the conventional cell."], "structure": {"cell": {"a": 10.24, "b": 9.357, "c": 5.66, "beta": 109.4}, "sites": [["Zr", "4e", 0, 0.1094, 0.25], ["Ge", "8f", 0.2014, 0.4183, 0.2508], ["O", "8f", 0.116, 0.0618, 0.6302], ["O", "8f", 0.1339, 0.492, 0.9538], ["O", "8f", 0.1455, 0.2427, 0.2302]], "relaxed_in": "r²SCAN", "starting_structure": "a calculated one from the Alexandria database"}, "values": {"band_gap_eV": 6.05, "gap_type": "indirect, but nearly direct", "valence_top_at": "zone-boundary point k = (1, 0, 0)", "conduction_bottom_at": "Γ", "least_direct_gap_eV": 6.07, "least_direct_gap_at": "Γ", "band_gap_with_spin_orbit_eV": 6.05}, "ground_state": {"method": "r²SCAN", "program": "dft", "energy_above_hull_meV_per_atom": 69, "band_gap_eV": 4.84, "magnetic_order": "none"}, "notes_on_the_results": {"notes": ["Spin–orbit coupling doesn't change the gap in r²SCAN on this structure, and so is taken not to change HSE06's."], "on_the_method": {"known_error": "In our tests on 19 crystals other than halides to which it gave over 6 eV, HSE06 missed the measured gap, mostly an edge of absorption, by 0.65 eV on average, and was usually too narrow."}}, "run_times": {"this_property": ["HSE06 single point with band energies (18 atoms, 24 k-points, bands at 1 k-point): 33 s on 16 vCPUs (AMD EPYC).", "r²SCAN+SOC single point with band energies (18 atoms, 36 k-points, with a search for the band edges): 2.8 min on 16 vCPUs (AMD EPYC).", "Together these used 53 vCPU-minutes.", "Of these, the runs added for a study of the band edges with spin–orbit coupling used 45 vCPU-minutes."]}}